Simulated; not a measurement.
{"formula": "La2Te4O11", "space_group": "C2/c", "property": "infrared spectrum", "method": {"name": "r²SCAN, from the harmonic vibrations at Γ and the Born charges", "program": "dft", "known_error": "In our tests of r²SCAN on 200 measured infrared and Raman lines of 41 crystals, half of the frequencies were within 1.6% and nine in ten within 7%, soft ones worst, but no intensity was compared with a measurement."}, "notes": ["By symmetry, the optical modes are 25Ag + 26Bg, seen in Raman spectra alone; and 24Au + 24Bu, seen in infrared spectra alone.", "Only a few kinds of bond are examined in naming a mode's motion, so it may also stretch others.", "The lines are at their harmonic, transverse frequencies. Stability away from Γ wasn't calculated. Intensities are areas, averaged over directions and for a mole of the formula as it's written. A relative one has the largest as 100, and is null where symmetry forbids the line. Brackets give the direction of the field that is absorbed. Only the main shares of the kinetic energy are given.", "The values leave out spin–orbit coupling.", "The remaining notes are on the crystal's structure and ground state.", "The gap in r²SCAN is typically 20 to 30% too narrow, by our tests."], "caution": "Some of these results are doubtful; see the notes after them.", "values": {"infrared_active_lines": 48, "strongest_line_cm-1": 577, "its_intensity_km_per_mol": 2302, "total_intensity_km_per_mol": 14563, "highest_polar_longitudinal_frequency_cm-1": 813, "lines": [{"frequency_cm-1": 36, "symmetry": "Au (∥ b)", "relative_intensity": 0, "raman_active": false, "kinetic_energy": "Te 47%, La 37%, O 17%"}, {"frequency_cm-1": 38, "symmetry": "Bu (⊥ b)", "relative_intensity": 0, "raman_active": false, "kinetic_energy": "Te 44%, La 34%, O 22%"}, {"frequency_cm-1": 52, "symmetry": "Bg", "relative_intensity": null, "raman_active": true, "kinetic_energy": "Te 80%, O 17%", "motion": "shifts Te₂O₅ groups"}, {"frequency_cm-1": 56, "symmetry": "Au (∥ b)", "relative_intensity": 0, "raman_active": false, "kinetic_energy": "Te 46%, La 37%, O 18%"}, {"frequency_cm-1": 59, "symmetry": "Bu (⊥ b)", "relative_intensity": 12, "raman_active": false, "kinetic_energy": "Te 67%, O 17%, La 16%"}, {"frequency_cm-1": 69, "symmetry": "Bg", "relative_intensity": null, "raman_active": true, "kinetic_energy": "O 50%, Te 37%"}, {"frequency_cm-1": 72, "symmetry": "Ag", "relative_intensity": null, "raman_active": true, "kinetic_energy": "Te 61%, O 26%", "motion": "shifts Te₂O₅ groups"}, {"frequency_cm-1": 84, "symmetry": "Bg", "relative_intensity": null, "raman_active": true, "kinetic_energy": "Te 51%, La 30%, O 19%"}, {"frequency_cm-1": 84, "symmetry": "Ag", "relative_intensity": null, "raman_active": true, "kinetic_energy": "Te 69%, O 16%", "motion": "shifts TeO₃ groups"}, {"frequency_cm-1": 89, "symmetry": "Bg", "relative_intensity": null, "raman_active": true, "kinetic_energy": "Te 63%, O 19%, La 17%"}, {"frequency_cm-1": 92, "symmetry": "Ag", "relative_intensity": null, "raman_active": true, "kinetic_energy": "O 53%, Te 41%"}, {"frequency_cm-1": 96, "symmetry": "Bu (⊥ b)", "relative_intensity": 10, "raman_active": false, "kinetic_energy": "Te 56%, O 42%"}, {"frequency_cm-1": 104, "symmetry": "Au (∥ b)", "relative_intensity": 0, "raman_active": false, "kinetic_energy": "Te 59%, O 39%"}, {"frequency_cm-1": 105, "symmetry": "Ag", "relative_intensity": null, "raman_active": true, "kinetic_energy": "La 46%, Te 39%, O 16%"}, {"frequency_cm-1": 108, "symmetry": "Bg", "relative_intensity": null, "raman_active": true, "kinetic_energy": "Te 46%, La 28%, O 26%"}, {"frequency_cm-1": 111, "symmetry": "Bu (⊥ b)", "relative_intensity": 0, "raman_active": false, "kinetic_energy": "Te 47%, La 30%, O 22%"}, {"frequency_cm-1": 112, "symmetry": "Ag", "relative_intensity": null, "raman_active": true, "kinetic_energy": "Te 46%, La 30%, O 24%"}, {"frequency_cm-1": 117, "symmetry": "Au (∥ b)", "relative_intensity": 8, "raman_active": false, "kinetic_energy": "Te 42%, La 33%, O 25%"}, {"frequency_cm-1": 122, "symmetry": "Bg", "relative_intensity": null, "raman_active": true, "kinetic_energy": "Te 74%, O 15%", "motion": "shifts TeO₃ groups"}, {"frequency_cm-1": 125, "symmetry": "Au (∥ b)", "relative_intensity": 0, "raman_active": false, "kinetic_energy": "Te 64%, La 20%, O 17%"}, {"frequency_cm-1": 127, "symmetry": "Bg", "relative_intensity": null, "raman_active": true, "kinetic_energy": "O 50%, Te 38%"}, {"frequency_cm-1": 128, "symmetry": "Ag", "relative_intensity": null, "raman_active": true, "kinetic_energy": "Te 57%, La 29%"}, {"frequency_cm-1": 140, "symmetry": "Bg", "relative_intensity": null, "raman_active": true, "kinetic_energy": "La 70%, O 16%"}, {"frequency_cm-1": 140, "symmetry": "Ag", "relative_intensity": null, "raman_active": true, "kinetic_energy": "Te 43%, La 31%, O 26%"}, {"frequency_cm-1": 140, "symmetry": "Bu (⊥ b)", "relative_intensity": 20, "raman_active": false, "kinetic_energy": "O 47%, La 30%, Te 23%"}, {"frequency_cm-1": 147, "symmetry": "Bu (⊥ b)", "relative_intensity": 20, "raman_active": false, "kinetic_energy": "Te 43%, O 34%, La 23%"}, {"frequency_cm-1": 149, "symmetry": "Au (∥ b)", "relative_intensity": 13, "raman_active": false, "kinetic_energy": "La 50%, Te 28%, O 22%"}, {"frequency_cm-1": 151, "symmetry": "Ag", "relative_intensity": null, "raman_active": true, "kinetic_energy": "O 35%, La 34%, Te 31%"}, {"frequency_cm-1": 156, "symmetry": "Bu (⊥ b)", "relative_intensity": 3, "raman_active": false, "kinetic_energy": "Te 36%, O 35%, La 30%"}, {"frequency_cm-1": 157, "symmetry": "Bg", "relative_intensity": null, "raman_active": true, "kinetic_energy": "Te 46%, La 27%, O 26%"}, {"frequency_cm-1": 159, "symmetry": "Au (∥ b)", "relative_intensity": 2, "raman_active": false, "kinetic_energy": "O 48%, Te 28%, La 24%"}, {"frequency_cm-1": 160, "symmetry": "Ag", "relative_intensity": null, "raman_active": true, "kinetic_energy": "Te 47%, O 28%, La 25%"}, {"frequency_cm-1": 167, "symmetry": "Au (∥ b)", "relative_intensity": 1, "raman_active": false, "kinetic_energy": "O 62%, Te 30%"}, {"frequency_cm-1": 170, "symmetry": "Au (∥ b)", "relative_intensity": 0, "raman_active": false, "kinetic_energy": "Te 59%, O 39%", "motion": "bends Te₂O₅ groups"}, {"frequency_cm-1": 173, "symmetry": "Bu (⊥ b)", "relative_intensity": 6, "raman_active": false, "kinetic_energy": "O 36%, Te 32%, La 31%"}, {"frequency_cm-1": 179, "symmetry": "Bg", "relative_intensity": null, "raman_active": true, "kinetic_energy": "La 70%, Te 18%"}, {"frequency_cm-1": 182, "symmetry": "Ag", "relative_intensity": null, "raman_active": true, "kinetic_energy": "La 46%, Te 32%, O 22%"}, {"frequency_cm-1": 189, "symmetry": "Bu (⊥ b)", "relative_intensity": 1, "raman_active": false, "kinetic_energy": "O 76%, Te 19%", "motion": "bends Te₂O₅ groups"}, {"frequency_cm-1": 191, "symmetry": "Bg", "relative_intensity": null, "raman_active": true, "kinetic_energy": "O 74%, Te 21%", "motion": "bends Te₂O₅ groups"}, {"frequency_cm-1": 197, "symmetry": "Bu (⊥ b)", "relative_intensity": 12, "raman_active": false, "kinetic_energy": "O 65%, La 23%"}, {"frequency_cm-1": 200, "symmetry": "Ag", "relative_intensity": null, "raman_active": true, "kinetic_energy": "O 85%"}, {"frequency_cm-1": 205, "symmetry": "Au (∥ b)", "relative_intensity": 0, "raman_active": false, "kinetic_energy": "O 74%"}, {"frequency_cm-1": 206, "symmetry": "Bg", "relative_intensity": null, "raman_active": true, "kinetic_energy": "O 93%"}, {"frequency_cm-1": 211, "symmetry": "Ag", "relative_intensity": null, "raman_active": true, "kinetic_energy": "O 89%"}, {"frequency_cm-1": 213, "symmetry": "Au (∥ b)", "relative_intensity": 5, "raman_active": false, "kinetic_energy": "O 73%, La 16%"}, {"frequency_cm-1": 220, "symmetry": "Bg", "relative_intensity": null, "raman_active": true, "kinetic_energy": "O 92%", "motion": "turns TeO₃ groups"}, {"frequency_cm-1": 226, "symmetry": "Bu (⊥ b)", "relative_intensity": 22, "raman_active": false, "kinetic_energy": "O 79%", "motion": "turns TeO₃ groups"}, {"frequency_cm-1": 236, "symmetry": "Ag", "relative_intensity": null, "raman_active": true, "kinetic_energy": "O 80%, Te 15%"}, {"frequency_cm-1": 242, "symmetry": "Au (∥ b)", "relative_intensity": 0, "raman_active": false, "kinetic_energy": "O 63%, Te 23%"}, {"frequency_cm-1": 257, "symmetry": "Ag", "relative_intensity": null, "raman_active": true, "kinetic_energy": "O 83%", "motion": "stretches La–O"}, {"frequency_cm-1": 259, "symmetry": "Bg", "relative_intensity": null, "raman_active": true, "kinetic_energy": "O 81%"}, {"frequency_cm-1": 267, "symmetry": "Bu (⊥ b)", "relative_intensity": 29, "raman_active": false, "kinetic_energy": "O 84%"}, {"frequency_cm-1": 280, "symmetry": "Au (∥ b)", "relative_intensity": 0, "raman_active": false, "kinetic_energy": "O 86%"}, {"frequency_cm-1": 286, "symmetry": "Au (∥ b)", "relative_intensity": 0, "raman_active": false, "kinetic_energy": "O 89%"}, {"frequency_cm-1": 286, "symmetry": "Bg", "relative_intensity": null, "raman_active": true, "kinetic_energy": "O 91%"}, {"frequency_cm-1": 287, "symmetry": "Bu (⊥ b)", "relative_intensity": 12, "raman_active": false, "kinetic_energy": "O 82%, Te 17%", "motion": "bends TeO₃ groups"}, {"frequency_cm-1": 288, "symmetry": "Ag", "relative_intensity": null, "raman_active": true, "kinetic_energy": "O 90%"}, {"frequency_cm-1": 289, "symmetry": "Bu (⊥ b)", "relative_intensity": 12, "raman_active": false, "kinetic_energy": "O 92%", "motion": "bends Te₂O₅ groups"}, {"frequency_cm-1": 294, "symmetry": "Bg", "relative_intensity": null, "raman_active": true, "kinetic_energy": "O 91%"}, {"frequency_cm-1": 318, "symmetry": "Bu (⊥ b)", "relative_intensity": 20, "raman_active": false, "kinetic_energy": "O 96%", "motion": "bends Te₂O₅ groups"}, {"frequency_cm-1": 337, "symmetry": "Au (∥ b)", "relative_intensity": 15, "raman_active": false, "kinetic_energy": "O 95%", "motion": "stretches La–O"}, {"frequency_cm-1": 343, "symmetry": "Ag", "relative_intensity": null, "raman_active": true, "kinetic_energy": "O 96%", "motion": "bends Te₂O₅ groups"}, {"frequency_cm-1": 343, "symmetry": "Bg", "relative_intensity": null, "raman_active": true, "kinetic_energy": "O 96%", "motion": "bends Te₂O₅ groups"}, {"frequency_cm-1": 347, "symmetry": "Bu (⊥ b)", "relative_intensity": 5, "raman_active": false, "kinetic_energy": "O 96%", "motion": "stretches La–O"}, {"frequency_cm-1": 349, "symmetry": "Ag", "relative_intensity": null, "raman_active": true, "kinetic_energy": "O 96%", "motion": "bends Te₂O₅ groups"}, {"frequency_cm-1": 350, "symmetry": "Au (∥ b)", "relative_intensity": 0, "raman_active": false, "kinetic_energy": "O 93%"}, {"frequency_cm-1": 364, "symmetry": "Ag", "relative_intensity": null, "raman_active": true, "kinetic_energy": "O 87%"}, {"frequency_cm-1": 365, "symmetry": "Bg", "relative_intensity": null, "raman_active": true, "kinetic_energy": "O 93%", "motion": "stretches La–O"}, {"frequency_cm-1": 372, "symmetry": "Au (∥ b)", "relative_intensity": 5, "raman_active": false, "kinetic_energy": "O 81%, Te 18%"}, {"frequency_cm-1": 376, "symmetry": "Bu (⊥ b)", "relative_intensity": 17, "raman_active": false, "kinetic_energy": "O 94%", "motion": "stretches La–O"}, {"frequency_cm-1": 376, "symmetry": "Bg", "relative_intensity": null, "raman_active": true, "kinetic_energy": "O 97%", "motion": "bends TeO₃ groups"}, {"frequency_cm-1": 377, "symmetry": "Ag", "relative_intensity": null, "raman_active": true, "kinetic_energy": "O 93%", "motion": "bends TeO₃ groups"}, {"frequency_cm-1": 381, "symmetry": "Au (∥ b)", "relative_intensity": 2, "raman_active": false, "kinetic_energy": "O 94%", "motion": "bends TeO₃ groups"}, {"frequency_cm-1": 397, "symmetry": "Bg", "relative_intensity": null, "raman_active": true, "kinetic_energy": "O 93%", "motion": "bends TeO₃ groups"}, {"frequency_cm-1": 399, "symmetry": "Ag", "relative_intensity": null, "raman_active": true, "kinetic_energy": "O 91%", "motion": "bends TeO₃ groups"}, {"frequency_cm-1": 427, "symmetry": "Bu (⊥ b)", "relative_intensity": 0, "raman_active": false, "kinetic_energy": "O 99%", "motion": "bends TeO₃ groups"}, {"frequency_cm-1": 427, "symmetry": "Au (∥ b)", "relative_intensity": 3, "raman_active": false, "kinetic_energy": "O 98%", "motion": "bends TeO₃ groups"}, {"frequency_cm-1": 577, "symmetry": "Bu (⊥ b)", "relative_intensity": 100, "raman_active": false, "kinetic_energy": "O 94%", "motion": "stretches Te–O antisymmetrically"}, {"frequency_cm-1": 609, "symmetry": "Bg", "relative_intensity": null, "raman_active": true, "kinetic_energy": "O 95%", "motion": "stretches Te–O antisymmetrically"}, {"frequency_cm-1": 628, "symmetry": "Au (∥ b)", "relative_intensity": 96, "raman_active": false, "kinetic_energy": "O 89%", "motion": "stretches Te–O antisymmetrically"}, {"frequency_cm-1": 629, "symmetry": "Ag", "relative_intensity": null, "raman_active": true, "kinetic_energy": "O 90%", "motion": "stretches Te–O antisymmetrically"}, {"frequency_cm-1": 631, "symmetry": "Bu (⊥ b)", "relative_intensity": 13, "raman_active": false, "kinetic_energy": "O 89%", "motion": "stretches Te–O antisymmetrically"}, {"frequency_cm-1": 636, "symmetry": "Bg", "relative_intensity": null, "raman_active": true, "kinetic_energy": "O 90%", "motion": "stretches Te–O antisymmetrically"}, {"frequency_cm-1": 654, "symmetry": "Bu (⊥ b)", "relative_intensity": 68, "raman_active": false, "kinetic_energy": "O 89%", "motion": "stretches Te–O antisymmetrically"}, {"frequency_cm-1": 655, "symmetry": "Au (∥ b)", "relative_intensity": 7, "raman_active": false, "kinetic_energy": "O 89%", "motion": "stretches Te–O antisymmetrically"}, {"frequency_cm-1": 661, "symmetry": "Bg", "relative_intensity": null, "raman_active": true, "kinetic_energy": "O 89%", "motion": "stretches Te–O antisymmetrically"}, {"frequency_cm-1": 661, "symmetry": "Ag", "relative_intensity": null, "raman_active": true, "kinetic_energy": "O 89%", "motion": "stretches Te–O antisymmetrically"}, {"frequency_cm-1": 682, "symmetry": "Bu (⊥ b)", "relative_intensity": 25, "raman_active": false, "kinetic_energy": "O 90%", "motion": "stretches Te–O antisymmetrically"}, {"frequency_cm-1": 687, "symmetry": "Bg", "relative_intensity": null, "raman_active": true, "kinetic_energy": "O 88%", "motion": "stretches Te–O antisymmetrically"}, {"frequency_cm-1": 690, "symmetry": "Ag", "relative_intensity": null, "raman_active": true, "kinetic_energy": "O 88%", "motion": "stretches Te–O antisymmetrically"}, {"frequency_cm-1": 704, "symmetry": "Au (∥ b)", "relative_intensity": 6, "raman_active": false, "kinetic_energy": "O 89%", "motion": "stretches Te–O antisymmetrically"}, {"frequency_cm-1": 739, "symmetry": "Bu (⊥ b)", "relative_intensity": 21, "raman_active": false, "kinetic_energy": "O 93%", "motion": "stretches Te–O symmetrically"}, {"frequency_cm-1": 749, "symmetry": "Ag", "relative_intensity": null, "raman_active": true, "kinetic_energy": "O 93%", "motion": "stretches Te–O symmetrically"}, {"frequency_cm-1": 750, "symmetry": "Au (∥ b)", "relative_intensity": 19, "raman_active": false, "kinetic_energy": "O 92%", "motion": "stretches Te–O"}, {"frequency_cm-1": 763, "symmetry": "Bg", "relative_intensity": null, "raman_active": true, "kinetic_energy": "O 93%", "motion": "stretches Te–O symmetrically"}, {"frequency_cm-1": 776, "symmetry": "Bu (⊥ b)", "relative_intensity": 5, "raman_active": false, "kinetic_energy": "O 92%", "motion": "stretches Te–O"}, {"frequency_cm-1": 782, "symmetry": "Au (∥ b)", "relative_intensity": 13, "raman_active": false, "kinetic_energy": "O 91%", "motion": "stretches Te–O"}, {"frequency_cm-1": 783, "symmetry": "Ag", "relative_intensity": null, "raman_active": true, "kinetic_energy": "O 92%", "motion": "stretches Te–O symmetrically"}, {"frequency_cm-1": 790, "symmetry": "Bg", "relative_intensity": null, "raman_active": true, "kinetic_energy": "O 92%", "motion": "stretches Te–O"}]}, "structure": {"cell": {"a": 12.864, "b": 5.318, "c": 16.556, "beta": 105.32}, "sites": [["La", "8f", 0.1184, 0.2453, 0.038], ["Te", "8f", 0.1177, 0.2278, 0.7019], ["Te", "8f", 0.1324, 0.2203, 0.3723], ["O", "4e", 0, 0.651, 0.25], ["O", "8f", 0.0261, 0.0968, 0.6026], ["O", "8f", 0.075, 0.3754, 0.4527], ["O", "8f", 0.1443, 0.4508, 0.1717], ["O", "8f", 0.2066, 0.0389, 0.9411], ["O", "8f", 0.2513, 0.4281, 0.3722]], "relaxed_in": "r²SCAN", "starting_structure": "a measured one from the Crystallography Open Database"}, "ground_state": {"method": "r²SCAN", "program": "dft", "energy_above_hull_meV_per_atom": 0, "magnetic_order": "none"}, "notes_on_the_results": {"notes": ["The second strongest line, at 628 cm⁻¹, is 96% as strong as the strongest, so a small error could make them change places.", "The Born charges, as means over directions and each element's atoms, are 4.56 for La, 3.76 for Te and −2.20 for O. A line's dipole needn't follow from the mean Born charges, since their principal values run from 2.46 to 5.87 for Te and from −5.04 to −1.03 for O."]}, "run_times": {"this_property": ["r²SCAN DFPT Γ-point phonons, permittivity and Born charges with their ground state (34 atoms, 25 k-points, further k-points of its own for the field's response): 2.6 min on 16 vCPUs (AMD EPYC)."]}}